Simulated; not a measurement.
{"formula": "Cs2VSe2S", "space_group": "C2/m", "property": "spin–orbit splittings at the band edges", "method": {"name": "r²SCAN with spin–orbit coupling", "program": "dft", "known_error": "In our tests on 11 semiconductors with no atom heavier than tellurium, r²SCAN's split-off energies were typically 5% under the measured ones (in Carrier and Wei, arXiv:cond-mat/0403409), while its gaps are usually too narrow, and its spin splittings have had only one test against measurement (Sakano et al., arXiv:1205.3005)."}, "notes": ["The bands, and so the gap, were made self-consistent with spin–orbit coupling, with no atom moved.", "The crystal has an inversion, which with time reversal keeps every level twofold, so no band's spins are split.", "Coordinates of k are in the reciprocal axes of the conventional cell."], "caution": "The crystal's structure or ground state is in some doubt; see the notes after the results.", "values": {"r²SCAN_gap_without_the_coupling_eV": 0.92, "r²SCAN_gap_with_the_coupling_eV": 0.92, "valence_top_at": "zone-boundary point k = (0.5, 0.5, −0.5)", "conduction_bottom_at": "Γ", "valence_spin_splitting_meV": 0, "valence_spin_splitting_coefficient_α_eV_Å": 0, "conduction_spin_splitting_meV": 0, "conduction_spin_splitting_coefficient_α_eV_Å": 0}, "structure": {"cell": {"a": 14.086, "b": 7.332, "c": 10.199, "beta": 126.34}, "sites": [["Cs", "4i", 0.0805, 0, 0.348], ["Cs", "4i", 0.2837, 0, 0.179], ["V", "4i", 0.4006, 0, 0.8431], ["Se", "4i", 0.2142, 0, 0.7743], ["Se", "4i", 0.3996, 0, 0.6193], ["S", "4g", 0, 0.2596, 0]], "relaxed_in": "r²SCAN+rVV10", "starting_structure": "a calculated one from the Open Quantum Materials Database"}, "ground_state": {"method": "r²SCAN+rVV10", "program": "dft", "energy_above_hull_meV_per_atom": 9, "magnetic_order": "none"}, "notes_on_the_results": {"notes": ["Without the coupling, neither edge is a threefold level that lies clear of the other bands, so no split-off energy is given.", "The remaining notes are on the crystal's structure and ground state.", "At its size, the gap in r²SCAN+rVV10 is typically 20 to 40% too narrow, by our tests, and can be under half the real one."]}, "run_times": {"this_property": ["r²SCAN single point, 2 runs (12 atoms): 22 s (30 k-points) and 43 s (100 k-points) on 4 vCPUs (Intel Xeon).", "r²SCAN single point with band energies, 2 runs (12 atoms, 60 k-points): 10 s (bands at 58 k-points) and 14 s (bands at 107 k-points) on 16 vCPUs (Intel Xeon).", "r²SCAN+SOC single point with band energies (12 atoms, 36 k-points, with a search for the band edges over many further k-points): 25 s on 16 vCPUs (Intel Xeon).", "Together these used 17 vCPU-minutes."]}}